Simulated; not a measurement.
{"formula": "Y5Sc3", "space_group": "P4mm", "property": "Bader charges", "method": {"name": "r²SCAN, with Bader's analysis of the density", "program": "our DFT code", "known_error": "In our tests on over 100 crystals, our DFT code's and VASP's mean charges of an element differed by 0.01 e in the median, and by about 0.3 e at most, in perchlorates, where our DFT code's match a calculation with all the electrons."}, "notes": ["Sites are numbered by element in the order of the structure's list, and are given only where an element's atoms differ by 0.05 e or more.", "A Bader charge is not an oxidation state: in a salt it's usually smaller, and in an alloy it also counts how the atoms share the space.", "Our own script averages the atoms' charges, and gives any maximum of the density on a bond between two like atoms of a non-metal or metalloid to those atoms.", "The remaining notes are on the crystal's structure and ground state.", "r²SCAN can give a metal moments that are too large, or that the real one lacks, and can choose the wrong order."], "caution": "Some of these results are doubtful; see the notes after them.", "structure": {"cell": {"a": 5.133, "c": 9.168}, "sites": [["Y", "1a", 0, 0, 0.0001], ["Y", "1a", 0, 0, 0.4779], ["Y", "1b", 0.5, 0.5, -0.0026], ["Y", "2c", 0.5, 0, 0.7332], ["Sc", "1b", 0.5, 0.5, 0.483], ["Sc", "2c", 0.5, 0, 0.247]], "relaxed_in": "r²SCAN", "starting_structure": "a calculated one from the Alexandria database"}, "values": {"mean_charges_e": null}, "ground_state": {"method": "r²SCAN", "program": "our DFT code", "energy_above_hull_meV_per_atom": 81, "magnetic_order": "antiferromagnetic"}, "notes_on_the_results": {"notes": ["A run for this analysis departs from the ground state's: the energy differs by over 25 meV per atom and a moment differs by 0.69 μB. So one of the two isn't converged, or they are in different states. For that reason its figures, which follow, don't count as the crystal's values.", "Bader charges, in e, as each element's mean: Y +0.34 and Sc −0.48.", "The density has maxima away from the nuclei, whose 0.27 electrons per formula unit belong to no atom.", "Where an element's atoms differ, their charges by site are: Y1 +0.48, Y2 +0.28, Y3 +0.36, Y4 +0.29, Sc1 −0.32 and Sc2 −0.55.", "The atoms' regions have mean volumes, in Å³, of: Y 28.6 and Sc 32.0.", "The remaining notes are on the crystal's structure and ground state.", "Against the structure on which the magnetic orders were first compared, the lowest one's relaxation strains the crystal by up to 1.8% and shifts atoms by up to 0.07 Å."]}, "run_times": {"this_property": ["Our DFT code, r²SCAN single point with Bader charges, 2 runs (16 atoms, 200 k-points, spin-polarised): 4.4 to 9.3 min each on 16 vCPUs (AMD EPYC)."]}}